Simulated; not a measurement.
{"formula": "Ni4PdPt3", "space_group": "P4/mmm", "property": "electric field gradients and quadrupole couplings", "method": {"name": "r²SCAN", "program": "our DFT code", "known_error": "These runs use our DFT code's usual PAW data, as the ground state did."}, "notes": ["The gradients are for atoms at rest. Vzz is the tensor's principal value of largest size. A coupling is the size of eQVzz/h, for the isotope's tabulated quadrupole moment Q (Stone, IAEA, INDC(NDS)-0833, 2021). A site's number counts its element's sites in the structure's order.", "Spin–orbit coupling is left out, which can move the gradients at and beside Pt. In our tests it moved some heavy elements' by next to nothing, and Bi's in Bi₂Se₃ by over half.", "The gradients are those of the magnetic state, whose order, uneven filling of the orbitals or slight distortion can give a site a gradient or an asymmetry that the structure's symmetry forbids. Where it makes a site's atoms differ, the largest is given. An NQR line leaves out the hyperfine field of that order, which would split it.", "The remaining notes are on the crystal's structure and ground state.", "r²SCAN can give a metal moments that are too large, or that the real one lacks, and can choose the wrong order."], "caution": "Some of these results are doubtful; see the notes after them.", "values": {"sites": {"Ni1": {"Vzz_1e21_V_per_m2": -0.33, "asymmetry": 0.0, "isotope": "61Ni", "quadrupole_coupling_size_MHz": 1.29, "highest_NQR_line_MHz": 0.646}, "Ni2": {"Vzz_1e21_V_per_m2": -0.22, "asymmetry": 0.0, "isotope": "61Ni", "quadrupole_coupling_size_MHz": 0.879, "highest_NQR_line_MHz": 0.44}, "Pd": {"Vzz_1e21_V_per_m2": -1.5, "asymmetry": 0.0, "isotope": "105Pd", "quadrupole_coupling_size_MHz": 24.0, "highest_NQR_line_MHz": 7.19}, "Pt1": {"Vzz_1e21_V_per_m2": -1.41, "asymmetry": 0.0, "Vzz_axis": "along c (towards a neighbouring Pt)"}, "Pt2": {"Vzz_1e21_V_per_m2": -2.53, "asymmetry": 0.0, "Vzz_axis": "along c (along its bonds to Pd and Pt)"}}}, "structure": {"cell": {"a": 3.105, "c": 10.883}, "sites": [["Ni", "2g", 0, 0, 0.1264], ["Ni", "2g", 0, 0, 0.3749], ["Pd", "1c", 0.5, 0.5, 0], ["Pt", "1d", 0.5, 0.5, 0.5], ["Pt", "2h", 0.5, 0.5, 0.2496]], "relaxed_in": "r²SCAN", "starting_structure": "a calculated one from the Alexandria database"}, "ground_state": {"method": "r²SCAN", "program": "our DFT code", "energy_above_hull_meV_per_atom": 74, "magnetic_order": "ferromagnetic"}, "notes_on_the_results": {"notes": ["At Pt1, a coarser mesh of k-points changes the gradient by 11%.", "At Pt2, a coarser mesh of k-points changes the gradient by 6%.", "By Löwdin's projections in our DFT code, Pt1's d orbitals hold 9.06 electrons, and dxy + dx²−y² − (dxz + dyz)/2 − dz² is +0.14, with z along the axis of Vzz; Pt2's d orbitals hold 9.07 electrons, and dxy + dx²−y² − (dxz + dyz)/2 − dz² is +0.10, with z along the axis of Vzz. These counts move charge from anions to cations, so they compare only between sites with like neighbours, and to about 0.03 electron. A positive imbalance makes Vzz more positive, but uneven p orbitals, which aren't counted, often outweigh it.", "The gradient at Pd, Pt1 and Pt2 is what is left of large parts that cancel. In our repeats of gradients over 0.3 × 10²¹ V/m² that passed our other checks, our DFT code's and VASP's sizes differed by over a quarter at 3 of 36 sites of Pd.", "The gradient at Ni1 and Ni2 is less sure than the known error says. In our repeats of gradients over 0.3 × 10²¹ V/m² that passed our other checks, our DFT code's and VASP's sizes differed by over a quarter at 17 of 48 sites of Ni, against 4% of the sites of most other elements.", "At Ni1, Ni2 and Pd, a coarser mesh of k-points may change the gradient by up to a quarter, or by 0.04 × 10²¹ V/m² where it is small.", "We haven't compared a gradient at Pt1 and Pt2 with measurement, so the known error doesn't cover it."]}, "run_times": {"this_property": ["Our DFT code, r²SCAN single point with electric field gradients (8 atoms, 3,610 k-points, spin-polarised): 69 s on 16 vCPUs (Intel Xeon).", "Our DFT code, r²SCAN single point with electric field gradients on a coarser k-mesh as a check (8 atoms, 1,734 k-points, spin-polarised): 3.7 min on 4 vCPUs (Intel Xeon).", "Our DFT code, r²SCAN single point (8 atoms, 864 k-points, spin-polarised): 1.7 min on 4 vCPUs (Intel Xeon).", "Together these used 40 vCPU-minutes."]}}